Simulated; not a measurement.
{"formula": "Er8CoGa3", "space_group": "P6_3mc", "property": "electric field gradients and quadrupole couplings", "method": {"name": "r²SCAN", "program": "our DFT code", "known_error": "In our tests on 74 crystals, 83 quadrupole couplings of various elements lay typically 10% from the measured ones, and within 25% four times in five, though small ones can be far off."}, "notes": ["The gradients are for atoms at rest. Vzz is the tensor's principal value of largest size. A coupling is the size of eQVzz/h, for the isotope's tabulated quadrupole moment Q (Stone, IAEA, INDC(NDS)-0833, 2021). A site's number counts its element's sites in the structure's order.", "In our tests on five metals of lanthanides with 4f in the core, each relaxed in both codes, our DFT code's and VASP's gradients at atoms other than the lanthanide and Pt differed by up to a quarter, and small ones and their asymmetries by more.", "Any hyperfine field from the 4f moments of Er is left out.", "The remaining notes are on the crystal's structure and ground state.", "Er is calculated as trivalent, with its 4f electrons held in the core, so their moment and levels are left out. Its PAW file is pslibrary's, regenerated with an added f projector that was set by agreement with VASP."], "caution": "Some of these results are doubtful; see the notes after them.", "values": {"sites": {"Er1": {"Vzz_1e21_V_per_m2": null}, "Er2": {"Vzz_1e21_V_per_m2": null}, "Er3": {"Vzz_1e21_V_per_m2": null}, "Er4": {"Vzz_1e21_V_per_m2": null}, "Co": {"Vzz_1e21_V_per_m2": 1.8, "asymmetry": 0.0, "isotope": "59Co", "quadrupole_coupling_size_MHz": 18.3, "highest_NQR_line_MHz": 3.93}, "Ga": {"Vzz_1e21_V_per_m2": 3.5, "asymmetry": 0.63, "Vzz_axis": "towards a neighbouring Er", "isotope": "69Ga", "quadrupole_coupling_size_MHz": 14.5, "highest_NQR_line_MHz": 7.7}}}, "structure": {"cell": {"a": 9.839, "c": 6.839}, "sites": [["Er", "2a", 0, 0, 0], ["Er", "2b", "1/3", "2/3", 0.0975], ["Er", "6c", 0.1731, 0.8269, 0.7786], ["Er", "6c", 0.4634, 0.5366, 0.4781], ["Co", "2b", "1/3", "2/3", 0.7118], ["Ga", "6c", 0.1637, 0.8363, 0.2279]], "relaxed_in": "r²SCAN", "starting_structure": "a calculated one from the Materials Project"}, "ground_state": {"method": "r²SCAN", "program": "our DFT code", "energy_above_hull_meV_per_atom": 0, "magnetic_order_without_4f_moments": "none"}, "notes_on_the_results": {"notes": ["In 10²¹ V/m², Vzz comes out as −11.5 (asymmetry 0.00) at Er1, −0.01 (asymmetry 0.00) at Er2, −9.64 (asymmetry 0.95) at Er3 and −10.7 (asymmetry 0.58) at Er4. That isn't given as a value, since the 4f electrons are frozen as a round shell, which leaves out their own gradient.", "By Löwdin's projections, Ga's p orbital along the axis of Vzz holds 0.86 electrons, and the two across it 0.93 each on average. These counts move charge from anions to cations, so they compare only between sites with like neighbours, and to about 0.03 electron. In our tests an imbalance of under 0.2 electron followed the gradient poorly.", "At Co, a coarser mesh of k-points may change the gradient by up to a quarter, or by 0.04 × 10²¹ V/m² where it is small.", "Where the asymmetry is near 1, Vzz's sign and axis say little.", "The remaining notes are on the crystal's structure and ground state.", "The ground state's bands, in r²SCAN, touch or overlap only slightly, and that functional can close a real gap."]}, "run_times": {"this_property": ["Our DFT code, r²SCAN single point with electric field gradients, 2 runs (24 atoms): 33 s (200 k-points) and 70 s (490 k-points) on 16 vCPUs (AMD EPYC).", "Our DFT code, r²SCAN single point (24 atoms, 200 k-points): 55 s on 16 vCPUs (AMD EPYC).", "Together these used 42 vCPU-minutes."]}}